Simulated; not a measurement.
{"formula": "Ca2NiCuAs2", "space_group": "P-6m2", "property": "plasma frequency and Fermi velocity", "method": {"name": "r²SCAN", "program": "The DFT code and BoltzTraP2 26.3.1", "known_error": "In our tests on 28 metals, its plasma frequencies missed the measured ones by 13% in the median and were mostly too high, most of all in the magnets Fe and FeSn, at 1.7 and 2.6 times the measured."}, "notes": ["BoltzTraP2 interpolated the bands from 336 irreducible k-points. The sums over the Fermi surface are at 300 K, without spin–orbit coupling. The plasma frequency is Drude's, unscreened. All electrons are taken to have one mean free path λ, which isn't calculated. Correlations that make electrons heavier are left out."], "structure": {"cell": {"a": 4.055, "c": 8.26}, "sites": [["Ca", "2g", 0, 0, 0.2456], ["Ni", "1c", "1/3", "2/3", 0], ["Cu", "1f", "2/3", "1/3", 0.5], ["As", "1d", "1/3", "2/3", 0.5], ["As", "1e", "2/3", "1/3", 0]], "relaxed_in": "r²SCAN", "starting_structure": "a calculated one from the Open Quantum Materials Database"}, "values": {"plasma_frequency_eV": 3.52, "rms_fermi_velocity_1e5_m_per_s": 5.0, "resistivity_times_mean_free_path_1e-16_ohm_m2": 22.9, "lowest_plasma_frequency_eV": 0.69, "highest_plasma_frequency_eV": 4.29, "resistivity_times_mean_free_path_along_best_axis_1e-16_ohm_m2": 16.1, "resistivity_times_mean_free_path_along_worst_axis_1e-16_ohm_m2": 149}, "ground_state": {"method": "r²SCAN", "program": "dft", "energy_above_hull_meV_per_atom": 5, "magnetic_order": "none"}, "notes_on_the_results": {"notes": ["The plasma frequency is 4.29 eV in the ab plane and 0.69 along c, with a root mean square of 3.52. On their own k-mesh, these sums have 0.37 states per eV and atom at the Fermi level.", "The resistivity times λ is 16.1 × 10⁻¹⁶ Ω m² in the ab plane and 149 along c, with a harmonic mean of 22.9."]}, "run_times": {"this_property": ["r²SCAN single point with band energies, 2 runs (6 atoms, 500 k-points): 21 s (bands at 76 k-points) and 28 s (bands at 150 k-points) on 4 vCPUs (AMD EPYC).", "r²SCAN single point with band energies, 3 runs (6 atoms, 500 k-points): from 11 s (bands at 336 k-points) to 18 s (bands at 320 k-points) on 16 vCPUs (AMD EPYC), summing to 44 s.", "BoltzTraP2, band interpolation and Boltzmann transport, 3 runs (6 atoms, 4 bands): from 4 s (150 irreducible k-points) to 6 s (76 irreducible k-points) on 4 vCPUs (AMD EPYC), summing to 15 s.", "Together these used 16 vCPU-minutes."]}}